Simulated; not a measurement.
{"material": "amorphous Zr₁O₁.₂₂N₀.₅₂ on Si", "family": "amorphous insulators on silicon, germanium and other cubic channels", "design": {"channel": "Si", "host": "Zr", "guest": null, "share": 0.2, "nitrogen": 0.3}, "what": "one periodic stack of amorphous Zr₁O₁.₂₂N₀.₅₂ and Si(001), with two interfaces", "formula": "Zr42N26O61Si88", "method": "A stack is periodic, with two abrupt interfaces on Si(001), and has no native oxide, interlayer, hydrogen or fixed charge. The insulator has just enough extra anions to take the electrons of the faces' cut bonds. The insulator was melted and quenched between the faces by the learned potential PET-MAD, with every mass set to 25 u, under restraints that keep the channel whole, its back bonds free of anions, the anions apart and the film unpolarised. Then r²SCAN relaxed it for up to about eight steps at one k-point, with the channel's inner planes held, and lined up the two sides by the potentials at their atoms. The insulator's edges are medians over 6 cells of the glass alone, which PET-MAD quenched and r²SCAN relaxed. They are from PBE0 with 1/ε∞ of exact exchange, in one snapshot of PET-MAD's zero-point and 300 K vibrations. The channel's edges are HSE06's at r²SCAN's lattice, with the valence edge raised as spin–orbit coupling raises r²SCAN's. The code is our DFT code, but for the channel's lattice and spin–orbit shift and the glass's ε∞, which are VASP's.", "check_against_measurements": {"summary": "This method failed its check, against internal photoemission from one group on 12 channels and photoemission from seven groups on silicon. Between channels, a change in the insulator's conduction edge over the channel's valence edge was 0.68 eV off (root mean square), where 0.5 was allowed and predicting no change gives 0.70. A change of insulator was 0.69 eV off for electrons, against 0.64, and 0.87 for holes, against 0.92. Without silica, both were about twice as far off as predicting no change. Against internal photoemission, the conduction edges of insulators other than silica lay 0.5 eV too low on silicon, on average, and 0.5 eV too high on germanium. Barriers for holes were 0.7 eV too high on average, and Al₂O₃'s and HfO₂'s on silicon 0.9 to 2.3 eV too high. Nine of the alloy channels weren't compared, SiGe among them. The channel's gap, which the barrier for electrons subtracts, is unchecked, as are the density, the permittivity and the bonds.", "properties": {}}, "caveats": ["The potential feels no long-range field, and it sets where the ions near the interface end up, and so the interface's dipole. Melting eight pairs again in r²SCAN moved their mean barriers by up to 0.7 eV, and the standard errors leave that out.", "A stack has a gap if r²SCAN gives it over 0.3 eV at its one k-point. The others are averaged in, and the mean is unsound if they are the majority.", "By our own rule, a cell is partly crystallised if its cations' strongest Bragg peak is over half a perfect crystal's. Glassy ones have 0.15 to 0.4 of it, and some lie between.", "The hybrid's gaps of these glasses can miss those of real films by about 2 eV either way. Silica's is 9.9 eV against a measured 8.9 (Afanas'ev and Stesmans, 2000)."], "why_null": "On silicon, melts by this potential put the conduction edges of Al₂O₃, AlN and ZrO₂ 0.9 to 1.7 eV below those from internal photoemission, so such melts' barriers are left null where the cations are mostly Al or mostly Zr.", "against_photoemission": "This very pair wasn't compared. In the check's ZrO₂ on Si, the insulator's conduction edge over the channel's valence edge is 0.57 eV below the median of 3 series of measurements (whose values span 1.0 eV), and the barrier for holes is 0.30 eV above the median of 3 series of measurements (whose values span 0.6 eV). Nitrogen moves the valence edge, and this design may miss by another amount.", "this_stack": {"electron_barrier_ev": null, "hole_barrier_ev": null, "r2scan_gap_at_one_k_point_ev": 0.933}, "mean_of_all_stacks": {"electron_barrier_ev": null, "hole_barrier_ev": null, "percent_with_a_gap": 90.0}, "partly_crystallised": false, "strongest_bragg_peak_of_the_cations": 0.236, "mean_atom_of_the_channel_faces": {"bonds_to_insulator_anions": 2.0, "bonds_to_insulator_cations": 0.0, "bonds_along_the_face": 0.0, "share_with_under_four_bonds": 0.0}, "largest_force_left_ev_angstrom": 0.066, "quench_ps": 14.1, "structure_from_learned_potential": {"lattice_angstrom": [[10.88, 0.0, 0.0], [0.0, 10.88, 0.0], [0.0, 0.0, 29.653]], "sites_fractional": [["Si", 0.0194, 0.0207, 0.4644], ["Si", 0.2298, 0.2195, 0.4687], ["Si", 0.9532, 0.4804, 0.4703], ["Si", 0.2556, 0.7725, 0.4567], ["Si", 0.4841, 0.9543, 0.4693], ["Si", 0.7717, 0.2557, 0.4555], ["Si", 0.5027, 0.5115, 0.4653], ["Si", 0.7101, 0.7131, 0.45], ["Si", 0.1193, 0.3751, 0.4239], ["Si", 0.3798, 0.1172, 0.4223], ["Si", 0.119, 0.8829, 0.4125], ["Si", 0.3682, 0.6221, 0.4156], ["Si", 0.6186, 0.3716, 0.4172], ["Si", 0.8878, 0.1242, 0.411], ["Si", 0.614, 0.871, 0.4118], ["Si", 0.8693, 0.6116, 0.413], ["Si", 0.0069, 0.256, 0.3681], ["Si", 0.2536, 0.0029, 0.369], ["Si", 0.9965, 0.748, 0.3686], ["Si", 0.243, 0.4945, 0.371], ["Si", 0.4957, 0.245, 0.3708], ["Si", 0.7506, 0.9991, 0.3685], ["Si", 0.4924, 0.7443, 0.3665], ["Si", 0.7423, 0.4922, 0.3671], ["Si", 0.125, 0.125, 0.321], ["Si", 0.375, 0.375, 0.321], ["Si", 0.125, 0.625, 0.321], ["Si", 0.375, 0.875, 0.321], ["Si", 0.625, 0.125, 0.321], ["Si", 0.875, 0.375, 0.321], ["Si", 0.625, 0.625, 0.321], ["Si", 0.875, 0.875, 0.321], ["Si", 0.0, 0.0, 0.2752], ["Si", 0.25, 0.25, 0.2752], ["Si", 0.0, 0.5, 0.2752], ["Si", 0.25, 0.75, 0.2752], ["Si", 0.5, 0.0, 0.2752], ["Si", 0.75, 0.25, 0.2752], ["Si", 0.5, 0.5, 0.2752], ["Si", 0.75, 0.75, 0.2752], ["Si", 0.125, 0.375, 0.2293], ["Si", 0.375, 0.125, 0.2293], ["Si", 0.125, 0.875, 0.2293], ["Si", 0.375, 0.625, 0.2293], ["Si", 0.625, 0.375, 0.2293], ["Si", 0.875, 0.125, 0.2293], ["Si", 0.625, 0.875, 0.2293], ["Si", 0.875, 0.625, 0.2293], ["Si", 0.0, 0.25, 0.1835], ["Si", 0.25, 0.0, 0.1835], ["Si", 0.0, 0.75, 0.1835], ["Si", 0.25, 0.5, 0.1835], ["Si", 0.5, 0.25, 0.1835], ["Si", 0.75, 0.0, 0.1835], ["Si", 0.5, 0.75, 0.1835], ["Si", 0.75, 0.5, 0.1835], ["Si", 0.125, 0.125, 0.1376], ["Si", 0.375, 0.375, 0.1376], ["Si", 0.125, 0.625, 0.1376], ["Si", 0.375, 0.875, 0.1376], ["Si", 0.625, 0.125, 0.1376], ["Si", 0.875, 0.375, 0.1376], ["Si", 0.625, 0.625, 0.1376], ["Si", 0.875, 0.875, 0.1376], ["Si", 0.0017, 0.0019, 0.0896], ["Si", 0.2523, 0.2496, 0.0894], ["Si", 0.9954, 0.5088, 0.0882], ["Si", 0.2459, 0.754, 0.0955], ["Si", 0.5033, 0.9968, 0.0937], ["Si", 0.7493, 0.2519, 0.0899], ["Si", 0.5012, 0.4981, 0.0907], ["Si", 0.7545, 0.7479, 0.0889], ["Si", 0.128, 0.3835, 0.0437], ["Si", 0.3886, 0.1218, 0.0473], ["Si", 0.1363, 0.877, 0.0465], ["Si", 0.3723, 0.6357, 0.0518], ["Si", 0.6216, 0.3743, 0.0419], ["Si", 0.8801, 0.1307, 0.0426], ["Si", 0.6227, 0.8729, 0.0461], ["Si", 0.8789, 0.6392, 0.035], ["Si", 0.9804, 0.2878, 0.9967], ["Si", 0.2862, 0.9764, 0.0027], ["Si", 0.0447, 0.7571, 0.9898], ["Si", 0.2351, 0.5421, 0.0036], ["Si", 0.5179, 0.2233, 0.9952], ["Si", 0.7266, 0.0208, 0.0032], ["Si", 0.4733, 0.7672, 0.0021], ["Si", 0.7583, 0.4842, 0.9937], ["Zr", 0.2501, 0.3963, 0.659], ["O", 0.066, 0.4149, 0.6516], ["Zr", 0.8814, 0.509, 0.7863], ["N", 0.9495, 0.6658, 0.7523], ["O", 0.8377, 0.3786, 0.6047], ["Zr", 0.394, 0.3646, 0.5697], ["O", 0.0726, 0.7593, 0.5776], ["Zr", 0.7664, 0.2484, 0.7256], ["N", 0.3912, 0.6044, 0.784], ["O", 0.5868, 0.2043, 0.8821], ["O", 0.7627, 0.9751, 0.8585], ["Zr", 0.9017, 0.1871, 0.6025], ["N", 0.4366, 0.0981, 0.824], ["O", 0.2553, 0.3535, 0.7984], ["N", 0.4382, 0.7262, 0.5636], ["Zr", 0.1069, 0.2617, 0.7615], ["O", 0.4433, 0.8441, 0.8323], ["N", 0.2747, 0.2506, 0.6143], ["N", 0.9598, 0.561, 0.5204], ["O", 0.1302, 0.6303, 0.9775], ["N", 0.4, 0.0325, 0.7331], ["N", 0.1347, 0.4535, 0.8945], ["Zr", 0.7937, 0.781, 0.6414], ["O", 0.9116, 0.5968, 0.6354], ["Zr", 0.4843, 0.5042, 0.9214], ["O", 0.6358, 0.1237, 0.7077], ["O", 0.0378, 0.4341, 0.7577], ["N", 0.5569, 0.9492, 0.5227], ["Zr", 0.745, 0.4849, 0.6487], ["O", 0.115, 0.9377, 0.837], ["Zr", 0.4485, 0.928, 0.5827], ["Zr", 0.547, 0.9517, 0.7028], ["Zr", 0.2902, 0.9645, 0.8079], ["O", 0.5262, 0.3206, 0.7766], ["O", 0.3626, 0.8655, 0.4769], ["O", 0.5369, 0.2707, 0.5869], ["Zr", 0.2816, 0.5041, 0.8339], ["O", 0.6051, 0.4719, 0.8637], ["O", 0.725, 0.158, 0.4934], ["Zr", 0.9507, 0.7642, 0.5254], ["O", 0.928, 0.7568, 0.85], ["N", 0.0469, 0.8315, 0.9368], ["O", 0.8467, 0.4441, 0.7081], ["O", 0.66, 0.3331, 0.6714], ["Zr", 0.7498, 0.0036, 0.527], ["Zr", 0.9831, 0.3271, 0.8814], ["O", 0.0159, 0.2289, 0.8275], ["N", 0.4013, 0.4898, 0.6284], ["O", 0.7582, 0.7718, 0.4979], ["O", 0.143, 0.0041, 0.6821], ["O", 0.6821, 0.5064, 0.945], ["O", 0.8103, 0.2602, 0.889], ["N", 0.7451, 0.0918, 0.5867], ["O", 0.7262, 0.6599, 0.6888], ["N", 0.9172, 0.9187, 0.7682], ["Zr", 0.0432, 0.7902, 0.7956], ["O", 0.8595, 0.3622, 0.4786], ["O", 0.2183, 0.8209, 0.7658], ["N", 0.9323, 0.9441, 0.5033], ["N", 0.1285, 0.1115, 0.4902], ["Zr", 0.4509, 0.8178, 0.9054], ["N", 0.6417, 0.1346, 0.9769], ["O", 0.5518, 0.9781, 0.8984], ["Zr", 0.2442, 0.3257, 0.9322], ["O", 0.0491, 0.2621, 0.9475], ["Zr", 0.0427, 0.6181, 0.8911], ["Zr", 0.3003, 0.1026, 0.6649], ["O", 0.873, 0.3876, 0.9816], ["O", 0.191, 0.5035, 0.5765], ["O", 0.7812, 0.9528, 0.9562], ["Zr", 0.464, 0.6647, 0.6323], ["O", 0.1467, 0.6496, 0.8357], ["O", 0.2105, 0.1179, 0.7855], ["O", 0.1993, 0.5706, 0.7016], ["O", 0.2889, 0.2645, 0.5186], ["N", 0.2732, 0.9949, 0.5909], ["N", 0.0289, 0.053, 0.5986], ["O", 0.6008, 0.8215, 0.6158], ["N", 0.7592, 0.9073, 0.6929], ["O", 0.6475, 0.5944, 0.601], ["O", 0.3266, 0.4918, 0.9634], ["N", 0.4839, 0.0381, 0.642], ["O", 0.8659, 0.6702, 0.926], ["Zr", 0.001, 0.4665, 0.5814], ["N", 0.4215, 0.2597, 0.9518], ["Zr", 0.1705, 0.1461, 0.5627], ["Zr", 0.4152, 0.1217, 0.8935], ["O", 0.6327, 0.7382, 0.876], ["Zr", 0.3823, 0.2066, 0.7644], ["Zr", 0.2449, 0.6734, 0.5645], ["O", 0.3107, 0.9496, 0.8876], ["Zr", 0.1214, 0.902, 0.6218], ["N", 0.939, 0.1618, 0.7477], ["Zr", 0.5942, 0.9813, 0.8225], ["Zr", 0.7498, 0.5909, 0.8811], ["Zr", 0.6285, 0.7198, 0.5504], ["Zr", 0.6347, 0.3081, 0.8273], ["O", 0.4492, 0.4683, 0.5136], ["O", 0.6066, 0.623, 0.4801], ["N", 0.3818, 0.8734, 0.9749], ["N", 0.6162, 0.8446, 0.7736], ["Zr", 0.9338, 0.0027, 0.7008], ["O", 0.4062, 0.6345, 0.88], ["O", 0.5126, 0.6854, 0.9568], ["O", 0.9701, 0.8388, 0.6616], ["N", 0.9094, 0.4981, 0.8577], ["O", 0.8105, 0.8032, 0.5726], ["O", 0.7245, 0.6199, 0.8012], ["Zr", 0.8989, 0.0758, 0.8099], ["Zr", 0.0078, 0.5503, 0.6955], ["Zr", 0.1295, 0.0031, 0.9066], ["O", 0.7148, 0.1314, 0.7976], ["O", 0.3727, 0.3962, 0.8812], ["Zr", 0.5437, 0.6907, 0.8116], ["O", 0.0326, 0.2901, 0.5652], ["N", 0.261, 0.2608, 0.7097], ["Zr", 0.6228, 0.1705, 0.6331], ["O", 0.4541, 0.7584, 0.6953], ["O", 0.1795, 0.7233, 0.501], ["O", 0.2768, 0.7481, 0.6282], ["O", 0.2001, 0.0512, 0.9672], ["O", 0.2293, 0.1768, 0.8911], ["Zr", 0.7254, 0.1096, 0.9115], ["Zr", 0.874, 0.8583, 0.9054], ["Zr", 0.3127, 0.6907, 0.7318], ["O", 0.7765, 0.3549, 0.7868], ["O", 0.8514, 0.1635, 0.668], ["O", 0.9512, 0.0433, 0.8938], ["Zr", 0.779, 0.7794, 0.7454]]}, "structure_after_r2scan": {"lattice_angstrom": [[10.88, 0.0, 0.0], [0.0, 10.88, 0.0], [0.0, 0.0, 29.653]], "sites_fractional": [["Si", 0.023, 0.0234, 0.4623], ["Si", 0.233, 0.2239, 0.4664], ["Si", 0.9577, 0.4844, 0.4678], ["Si", 0.2606, 0.7773, 0.4544], ["Si", 0.4903, 0.9583, 0.4666], ["Si", 0.7755, 0.26, 0.4542], ["Si", 0.5047, 0.5168, 0.4626], ["Si", 0.715, 0.7161, 0.4483], ["Si", 0.1222, 0.378, 0.4229], ["Si", 0.3828, 0.121, 0.4212], ["Si", 0.1217, 0.8856, 0.4112], ["Si", 0.3693, 0.6245, 0.4141], ["Si", 0.6195, 0.3729, 0.417], ["Si", 0.8901, 0.1279, 0.4102], ["Si", 0.6189, 0.8735, 0.41], ["Si", 0.8722, 0.6137, 0.4112], ["Si", 0.0091, 0.2582, 0.3672], ["Si", 0.2561, 0.0051, 0.368], ["Si", 0.9988, 0.7502, 0.3678], ["Si", 0.2444, 0.496, 0.3698], ["Si", 0.4977, 0.2468, 0.3697], ["Si", 0.7537, 0.0022, 0.3676], ["Si", 0.4946, 0.746, 0.3658], ["Si", 0.7432, 0.4929, 0.3665], ["Si", 0.125, 0.125, 0.321], ["Si", 0.375, 0.375, 0.321], ["Si", 0.125, 0.625, 0.321], ["Si", 0.375, 0.875, 0.321], ["Si", 0.625, 0.125, 0.321], ["Si", 0.875, 0.375, 0.321], ["Si", 0.625, 0.625, 0.321], ["Si", 0.875, 0.875, 0.321], ["Si", 0.0, 0.0, 0.2752], ["Si", 0.25, 0.25, 0.2752], ["Si", 0.0, 0.5, 0.2752], ["Si", 0.25, 0.75, 0.2752], ["Si", 0.5, 0.0, 0.2752], ["Si", 0.75, 0.25, 0.2752], ["Si", 0.5, 0.5, 0.2752], ["Si", 0.75, 0.75, 0.2752], ["Si", 0.125, 0.375, 0.2293], ["Si", 0.375, 0.125, 0.2293], ["Si", 0.125, 0.875, 0.2293], ["Si", 0.375, 0.625, 0.2293], ["Si", 0.625, 0.375, 0.2293], ["Si", 0.875, 0.125, 0.2293], ["Si", 0.625, 0.875, 0.2293], ["Si", 0.875, 0.625, 0.2293], ["Si", 0.0, 0.25, 0.1835], ["Si", 0.25, 0.0, 0.1835], ["Si", 0.0, 0.75, 0.1835], ["Si", 0.25, 0.5, 0.1835], ["Si", 0.5, 0.25, 0.1835], ["Si", 0.75, 0.0, 0.1835], ["Si", 0.5, 0.75, 0.1835], ["Si", 0.75, 0.5, 0.1835], ["Si", 0.125, 0.125, 0.1376], ["Si", 0.375, 0.375, 0.1376], ["Si", 0.125, 0.625, 0.1376], ["Si", 0.375, 0.875, 0.1376], ["Si", 0.625, 0.125, 0.1376], ["Si", 0.875, 0.375, 0.1376], ["Si", 0.625, 0.625, 0.1376], ["Si", 0.875, 0.875, 0.1376], ["Si", 0.0011, 0.0014, 0.0897], ["Si", 0.2525, 0.2486, 0.0892], ["Si", 0.9948, 0.5081, 0.0881], ["Si", 0.246, 0.7531, 0.0955], ["Si", 0.502, 0.997, 0.0934], ["Si", 0.7493, 0.2506, 0.0897], ["Si", 0.5012, 0.4973, 0.0909], ["Si", 0.7538, 0.7474, 0.0888], ["Si", 0.1243, 0.3794, 0.0431], ["Si", 0.3867, 0.1206, 0.0458], ["Si", 0.1339, 0.8746, 0.0466], ["Si", 0.3692, 0.6309, 0.0516], ["Si", 0.6201, 0.3721, 0.0416], ["Si", 0.8764, 0.1259, 0.0417], ["Si", 0.6178, 0.8681, 0.0459], ["Si", 0.877, 0.6364, 0.0345], ["Si", 0.9766, 0.2829, 0.996], ["Si", 0.2844, 0.9714, 0.003], ["Si", 0.0411, 0.753, 0.9904], ["Si", 0.2301, 0.5385, 0.0032], ["Si", 0.5171, 0.2239, 0.994], ["Si", 0.7202, 0.0162, 0.003], ["Si", 0.4683, 0.7612, 0.0015], ["Si", 0.7583, 0.4794, 0.9937], ["Zr", 0.2553, 0.4002, 0.6597], ["O", 0.0739, 0.425, 0.6484], ["Zr", 0.8767, 0.5062, 0.7859], ["N", 0.9446, 0.6646, 0.7516], ["O", 0.8443, 0.3855, 0.6019], ["Zr", 0.391, 0.3762, 0.5674], ["O", 0.0764, 0.7637, 0.576], ["Zr", 0.7744, 0.2528, 0.7212], ["N", 0.3879, 0.601, 0.7827], ["O", 0.5847, 0.1858, 0.8789], ["O", 0.7577, 0.9655, 0.8597], ["Zr", 0.9095, 0.1927, 0.6018], ["N", 0.4256, 0.0876, 0.8253], ["O", 0.25, 0.3513, 0.7986], ["N", 0.4401, 0.7331, 0.5618], ["Zr", 0.104, 0.2591, 0.7627], ["O", 0.4354, 0.8371, 0.8321], ["N", 0.2788, 0.2586, 0.6139], ["N", 0.9667, 0.5663, 0.5176], ["O", 0.1273, 0.6278, 0.9762], ["N", 0.4059, 0.0491, 0.7269], ["N", 0.1275, 0.4475, 0.8942], ["Zr", 0.7964, 0.7838, 0.6401], ["O", 0.913, 0.6031, 0.6351], ["Zr", 0.4799, 0.4891, 0.9223], ["O", 0.6485, 0.1263, 0.7021], ["O", 0.0328, 0.4313, 0.7561], ["N", 0.5631, 0.9527, 0.5199], ["Zr", 0.7473, 0.4896, 0.6456], ["O", 0.1, 0.9387, 0.8392], ["Zr", 0.4518, 0.9342, 0.5792], ["Zr", 0.5526, 0.962, 0.6994], ["Zr", 0.2775, 0.9589, 0.8136], ["O", 0.5222, 0.3122, 0.7799], ["O", 0.3684, 0.87, 0.4739], ["O", 0.5349, 0.278, 0.5812], ["Zr", 0.2789, 0.5045, 0.8338], ["O", 0.6026, 0.4612, 0.8649], ["O", 0.7336, 0.1602, 0.4923], ["Zr", 0.953, 0.7673, 0.5246], ["O", 0.9226, 0.7509, 0.8504], ["N", 0.0398, 0.8273, 0.9376], ["O", 0.8479, 0.4417, 0.7048], ["O", 0.6643, 0.3351, 0.6667], ["Zr", 0.7564, 0.007, 0.5267], ["Zr", 0.9762, 0.3219, 0.8817], ["O", 0.0148, 0.2246, 0.8285], ["N", 0.4023, 0.4989, 0.6273], ["O", 0.7629, 0.7717, 0.4966], ["O", 0.1447, 0.0089, 0.6794], ["O", 0.6791, 0.4999, 0.9456], ["O", 0.8016, 0.2528, 0.882], ["N", 0.7502, 0.1001, 0.5861], ["O", 0.7234, 0.6612, 0.6867], ["N", 0.9136, 0.9153, 0.7682], ["Zr", 0.0369, 0.7862, 0.7964], ["O", 0.8622, 0.3681, 0.4768], ["O", 0.2129, 0.8219, 0.7677], ["N", 0.9348, 0.9445, 0.5001], ["N", 0.1324, 0.1157, 0.4873], ["Zr", 0.4409, 0.8074, 0.9052], ["N", 0.6385, 0.1312, 0.9755], ["O", 0.5431, 0.9661, 0.8984], ["Zr", 0.2392, 0.3229, 0.9314], ["O", 0.0444, 0.2533, 0.9466], ["Zr", 0.0372, 0.6135, 0.8917], ["Zr", 0.303, 0.1083, 0.6661], ["O", 0.8704, 0.3821, 0.9783], ["O", 0.1998, 0.5074, 0.5703], ["O", 0.7717, 0.9449, 0.9562], ["Zr", 0.4625, 0.6748, 0.6319], ["O", 0.1425, 0.6473, 0.8366], ["O", 0.2064, 0.1085, 0.7837], ["O", 0.1981, 0.5776, 0.7021], ["O", 0.2923, 0.2706, 0.5158], ["N", 0.2765, 0.9983, 0.5868], ["N", 0.0332, 0.0568, 0.5921], ["O", 0.6025, 0.8245, 0.6141], ["N", 0.762, 0.907, 0.6927], ["O", 0.6526, 0.5987, 0.598], ["O", 0.319, 0.4882, 0.9624], ["N", 0.4873, 0.0416, 0.6383], ["O", 0.8603, 0.6637, 0.9262], ["Zr", 0.0086, 0.4712, 0.579], ["N", 0.4293, 0.2682, 0.9483], ["Zr", 0.1756, 0.1497, 0.5595], ["Zr", 0.4124, 0.1137, 0.8952], ["O", 0.629, 0.7306, 0.8746], ["Zr", 0.3763, 0.2044, 0.767], ["Zr", 0.249, 0.6802, 0.562], ["O", 0.2985, 0.9408, 0.8881], ["Zr", 0.1256, 0.9083, 0.6193], ["N", 0.9363, 0.1585, 0.749], ["Zr", 0.589, 0.976, 0.824], ["Zr", 0.7434, 0.583, 0.8821], ["Zr", 0.6308, 0.7233, 0.5488], ["Zr", 0.6406, 0.3004, 0.8277], ["O", 0.4508, 0.4772, 0.5113], ["O", 0.6091, 0.6274, 0.4765], ["N", 0.3777, 0.8681, 0.9744], ["N", 0.6105, 0.843, 0.7733], ["Zr", 0.9363, 0.0003, 0.7017], ["O", 0.4039, 0.6236, 0.8784], ["O", 0.506, 0.6781, 0.9561], ["O", 0.9708, 0.8478, 0.6579], ["N", 0.9034, 0.4934, 0.8572], ["O", 0.8114, 0.8133, 0.5712], ["O", 0.7186, 0.6138, 0.7987], ["Zr", 0.8938, 0.0718, 0.8105], ["Zr", 0.0082, 0.55, 0.6954], ["Zr", 0.1185, 0.0009, 0.9095], ["O", 0.7102, 0.1219, 0.7983], ["O", 0.3631, 0.3915, 0.8804], ["Zr", 0.5399, 0.6856, 0.8112], ["O", 0.039, 0.2965, 0.5632], ["N", 0.2581, 0.2631, 0.7102], ["Zr", 0.6197, 0.1794, 0.6277], ["O", 0.4508, 0.7657, 0.6946], ["O", 0.1838, 0.731, 0.4989], ["O", 0.2784, 0.7538, 0.6266], ["O", 0.1992, 0.049, 0.9676], ["O", 0.2286, 0.171, 0.8918], ["Zr", 0.7251, 0.1034, 0.9115], ["Zr", 0.8648, 0.8503, 0.9061], ["Zr", 0.3117, 0.6964, 0.7319], ["O", 0.7741, 0.3511, 0.7834], ["O", 0.8759, 0.1659, 0.6676], ["O", 0.9394, 0.0422, 0.8973], ["Zr", 0.7727, 0.7778, 0.7448]]}, "definitions": "The barrier for holes is the channel's valence edge less the insulator's, and that for electrons is the insulator's conduction edge less the channel's. By our own rule, the glass's valence edge passes over one filled level for every 20 anions, which in oxides usually puts it 0.2 to 0.7 eV under the highest, and with nitrogen can put it further. Its conduction edge passes over up to as many empty levels that are spread over fewer than ten atoms.", "run_times": ["r²SCAN and HSE06 on the channel's crystal in our DFT code (8 atoms): 26 s on 16 vCPUs (Intel Xeon).", "melt, quench and vibrations of the glass with PET-MAD, 6 runs (104 atoms): 971 to 1,063 s each on 4 vCPUs (Intel Xeon).", "r²SCAN relaxation of the glass in our DFT code, 6 runs (104 atoms): 170 to 737 s each on 16 vCPUs (AMD EPYC, Intel Xeon).", "levels of the glass in our DFT code, once with HSE06 and twice with dielectric-dependent PBE0, 6 runs (104 atoms): 196 to 288 s each on 16 vCPUs (AMD EPYC).", "melt and quench of the insulator on the channel with PET-MAD, 10 runs (217 atoms): 793 to 1,263 s each on 16 vCPUs (AMD EPYC, Intel Xeon).", "r²SCAN relaxation of the stack in our DFT code, 10 runs (217 atoms): 101 to 197 s each on 16 vCPUs (AMD EPYC, Intel Xeon)."]}